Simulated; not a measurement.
{"formula": "Ca3Co4Si4", "space_group": "I-43m", "property": "optical response and colour of a metal", "method": {"name": "r²SCAN", "program": "dft", "known_error": "In our tests on 21 metals, its reflectance near 633 nm missed the measured one by 4 percentage points in the median, but by 19 to 28 in copper, TiN and AuAl₂, and in an earlier test by 38 in VN."}, "notes": ["The spectrum is that of independent particles, without local fields or spin–orbit coupling. The free electrons' damping isn't calculated, but taken as 0.1 eV. The transitions between bands are smeared by 0.1 eV, and their lifetimes, which would smooth peaks and dips, are left out.", "A reflectance is a flat surface's at normal incidence, and the colour is that of its mirror reflection in daylight. They and ε are means over polarisations. The film is free-standing and has that mean ε, and the sunlight is AM1.5G. The sphere is far smaller than the wavelength, and a value for a range is a mean over photon energy. The dip is the lowest clear local minimum from 390 to 750 nm, and its place is only rough.", "The lowest plasmon is taken as the first energy at which ε₁ rises through zero with an ε₂ under 2, or under 5 if that zero is sharp. The strongest peak of energy loss can lie far higher. Over 8 eV ε₁ often grazes zero, so the plasmon can be many eV wide, and another zero could have counted. Its energy hasn't been tested against measurement.", "The remaining notes are on the crystal's structure and ground state.", "r²SCAN puts the magnetic metals Cr, Fe and Co too low in energy beside many of their compounds, so one that has been made can seem unstable, most of all where that element is among its competing phases."], "values": {"unscreened_plasma_energy_of_free_electrons_eV": 2.23, "lowest_plasmon_eV": 15.79, "interband_onset_eV": null, "reflectance_percent": {"450 nm": 40, "550 nm": 44, "633 nm": 43, "650 nm": 43}, "permittivity_at_633_nm": {"ε1": 4.6, "ε2": 14}, "dip_in_reflectance": {"wavelength_nm": 430, "reflectance_percent": 38}, "interband_ε2": {"0.5 eV": 51, "0.75 eV": 15, "1 eV": 36, "1.25 eV": 19, "1.5 eV": 12, "2 eV": 15, "3 eV": 12, "5 eV": 8.5}, "colour_CIELAB": {"L*": 72, "a*": 1, "b*": 4, "C*": 4}, "sunlight_absorbed_by_an_opaque_piece_percent": 51, "daylight_through_a_10_nm_film_percent": 33, "absorption_of_a_small_sphere_in_water_um2_per_um3": {"400 to 700 nm": 16, "700 to 1350 nm": 7.4}, "mean_interband_ε2_from_800_to_2500_nm": 23}, "structure": {"cell": {"a": 7.085}, "sites": [["Ca", "6b", 0, 0.5, 0.5], ["Co", "8c", 0.1291, 0.1291, 0.1291], ["Si", "8c", 0.3123, 0.3123, 0.3123]], "relaxed_in": "r²SCAN", "starting_structure": "a calculated one, made by putting other elements into a structure from the Materials Project or the Crystallography Open Database and relaxing it with the learned potential PET-OMat"}, "ground_state": {"method": "r²SCAN", "program": "dft", "energy_above_hull_meV_per_atom": 8, "magnetic_order": "none"}, "notes_on_the_results": {"notes": ["The mean ε₁ first rises through zero at 0.17 eV, but with an ε₂ of 172 that is too damped to count as a plasmon. The lowest zero that is sharp, or has little loss, is the plasmon at 15.79 eV.", "Up to 8 eV, the mean ε₂ of the transitions between bands has a local peak of 36 at 1.0 eV. It is already over 1 at 0.3 eV, the lowest energy that is looked at, so no onset is given. A clear window, in which it stays under 1 just above the plasmon, is looked for only where the plasmon lies under 5 eV.", "Between 0.5 and 5 eV, a small sphere of it in water absorbs with its most prominent peak at 1.48 eV, where its cross-section for each volume is 11 μm² per μm³ and ε is 1.3 + 12i. By 5 eV that cross-section has risen further, to 57. The sphere's plasmon needs ε₁ near −3.5 and a small ε₂."]}, "run_times": {"this_property": ["r²SCAN single point with independent-particle optics (11 atoms, 7×7×7 k-mesh, 147 bands, k·p interpolation between the k-points): 76 s on 4 vCPUs (AMD EPYC)."]}}